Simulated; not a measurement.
{"formula": "Fr6SnBr8", "space_group": "R-3", "property": "electric field gradients and quadrupole couplings", "method": {"name": "r²SCAN+rVV10", "program": "dft", "known_error": "In our tests on 74 crystals, 83 quadrupole couplings of various elements lay typically 10% from the measured ones, and within 25% four times in five, though small ones can be far off."}, "notes": ["The gradients are for atoms at rest. Vzz is the tensor's principal value of largest size. A coupling is the size of eQVzz/h, for the isotope's tabulated quadrupole moment Q (Stone, IAEA, INDC(NDS)-0833, 2021). A site's number counts its element's sites in the structure's order.", "Spin–orbit coupling is left out, which can move the gradients at and beside Sn. In our tests it moved some heavy elements' by next to nothing, and Bi's in Bi₂Se₃ by over half.", "We haven't compared a gradient at Fr with measurement, so the known error doesn't cover it.", "The remaining notes are on the crystal's structure and ground state.", "Nearly all the compounds of Fr from which the hull is built are copies of like elements' compounds, so a missing competing phase is likelier than usual.", "The gap of a halide in r²SCAN+rVV10 is typically 25 to 35% too narrow, by our tests."], "structure": {"cell": {"a": 10.499, "c": 21.114}, "sites": [["Fr", "18f", 0.0181, 0.4092, 0.9169], ["Sn", "3a", 0, 0, 0], ["Br", "6c", 0, 0, 0.3455], ["Br", "18f", 0.0084, 0.2413, 0.0794]], "relaxed_in": "r²SCAN+rVV10", "starting_structure": "a guess, made by putting other elements into another crystal's structure, with its cell estimated from like compounds, by learned potentials and a fit to DFT's volumes"}, "values": {"sites": {"Fr": {"Vzz_1e21_V_per_m2": 7.45, "asymmetry": 0.44}, "Sn": {"Vzz_1e21_V_per_m2": 0.98, "asymmetry": 0.0}, "Br1": {"Vzz_1e21_V_per_m2": 1.54, "asymmetry": 0.0, "Vzz_axis": "along c", "isotope": "79Br", "quadrupole_coupling_size_MHz": 11.5, "highest_NQR_line_MHz": 5.76}, "Br2": {"Vzz_1e21_V_per_m2": 12.6, "asymmetry": 0.12, "Vzz_axis": "towards a neighbouring Sn", "isotope": "79Br", "quadrupole_coupling_size_MHz": 94.1, "highest_NQR_line_MHz": 47.2}}}, "ground_state": {"method": "r²SCAN+rVV10", "program": "dft", "energy_above_hull_meV_per_atom": 41, "magnetic_order": "none"}, "notes_on_the_results": {"notes": ["By Löwdin's projections, Br1's p orbital along the axis of Vzz holds 1.93 electrons, and the two across it 1.93 each on average; Br2's p orbital along the axis of Vzz holds 1.78 electrons, and the two across it 1.93 each on average. These counts move charge from anions to cations, so they compare only between sites with like neighbours, and to about 0.03 electron. In our tests an imbalance of under 0.2 electron followed the gradient poorly."]}, "run_times": {"this_property": ["r²SCAN+rVV10 single point with electric field gradients (15 atoms, 4×4×4 k-mesh): 18 s on 16 vCPUs (Intel Xeon).", "r²SCAN+rVV10 single point (15 atoms, 4×4×4 k-mesh): 21 s on 16 vCPUs (Intel Xeon).", "Together these used 10 vCPU-minutes."]}}